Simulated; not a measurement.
{"formula": "Cu3PSe3S", "space_group": "Cm", "property": "point defect", "of": {"defect": "interstitial Cu"}, "method": {"name": "DD-RSH-CAM supercell at one k-point, with the atoms held where r²SCAN left them after a search in PBEsol, and corrected for its size", "program": "VASP 6.6.1, with our DFT code for the band gap and the permittivities, and pydefect 0.10.1 for the correction"}, "notes": ["Those differ slightly, which adds to the error of any difference between the runs, and can by itself fail a check.", "Where Cu has a partly filled d or f shell, its levels are less sure, since its structures and spins come from semilocal functionals, and a hybrid too can misplace such a shell.", "Only its likeliest places were calculated, so a lower one may have been missed. Only the nearest neighbours are listed, so longer bonds may be left out.", "A shallow level's depth isn't the hybrid's own, since the model takes its mass and permittivity from the study in r²SCAN.", "The remaining notes are on the crystal's structure and ground state.", "r²SCAN puts Cu's and Ag's filled d levels too high, so such a compound's gap is typically 0.6 to 1.1 eV too narrow, and can close."], "caution": "Some of these results are doubtful; see the notes after them.", "structure": {"cell": {"a": 7.631, "b": 7.695, "c": 6.525, "beta": 125.21}, "sites": [["Cu", "2a", 0, 0, 0], ["Cu", "4b", 0.0215, 0.2646, 0.5257], ["P", "2a", 0.5215, 0, 0.0083], ["Se", "2a", 0.1551, 0, 0.7593], ["Se", "4b", 0.1388, 0.2603, 0.2568], ["S", "2a", 0.6315, 0, 0.7748]], "relaxed_in": "r²SCAN", "starting_structure": "a calculated one from the Open Quantum Materials Database"}, "values": {"host_band_gap_eV": 1.3, "stable_charges": [1, 0], "transition_levels": [{"charges": "+1/0", "above_valence_band_eV": 1.27, "below_conduction_band_eV": 0.03, "kind": "shallow donor"}]}, "ground_state": {"method": "r²SCAN", "program": "our DFT code", "energy_above_hull_meV_per_atom": 11, "magnetic_order": "none"}, "notes_on_the_results": {"notes": ["Charges from +3 to −1 were calculated, in a supercell of 48 atoms whose images lie 10.1 Å apart. There, at one mean-value k-point, away from Γ, VASP relaxed eleven defect structures with PBEsol, and then, with r²SCAN, the best at each charge that the defect held. A relaxation stops, often at its first step in the second functional, once it is predicted to gain under 4 meV more in the first or 8 meV in the second, and that gain is counted. One that runs out of steps may have up to 50 meV left. The size correction (after Kumagai and Oba) uses a static permittivity of 12.4 to 13.0 by axis, from our DFT code's perturbation theory with r²SCAN. That functional gives this crystal a direct gap of only 0.52 eV, so the permittivity is a rough one, from a coarse k-mesh that avoids the points of high symmetry.", "VASP then ran DD-RSH-CAM on three of the defect's structures and on the perfect cell, with the atoms held. Those are the states that were stable in r²SCAN or might become so, with any other spin that lay lowest in PBEsol but that neither of the two could hold, and the hybrid hasn't tested any other charge. The valence-band top is the perfect cell's highest level, moved by r²SCAN's step from its k-point to the true top, and the gap of 1.3 eV is DD-RSH-CAM's by our DFT code. DD-RSH-CAM's share of exact exchange falls from 100% at short range to 8% at long range, which is the inverse of the crystal's electronic permittivity, and is half way between at 0.4 Å. In our tests DD-RSH-CAM gives Cu₂O its measured gap, but makes those of CuCl, CuBr and CuI 0.5 to 0.8 eV too wide.", "As the Fermi level rises through the gap, the defect's charge goes from +1 to 0. (+1/0) is shallow: no deeper state of its electron was found, and a hydrogen-like model with a calculated band mass of 0.4 free-electron masses binds it by roughly 0.034 eV. No negative state was found to be stable in the gap (though the crossing (+1/−1) lies only 0.30 eV inside the conduction band).", "Counting from the valence-band top, the study from r²SCAN's energies, in HSE06's gap of 1.1 eV, has (+1/0) at 0.91 eV. That puts (+1/0) 0.22 eV below HSE06's conduction-band bottom.", "At a charge of +1, it has 1 P at 2.45 Å, 3 Cu at 2.47 Å, 5 Se at 2.55 to 2.83 Å and 1 S at 2.81 Å.", "At a charge of 0, DD-RSH-CAM leaves a force of 0.7 eV/Å, net of any in the perfect cell, on an atom of a localised state that misses being stable by 0.30 eV, so that state might gain up to some tenths of an eV by relaxing.", "The remaining notes are on the crystal's structure and ground state.", "The crystal lies 11 meV per atom above another structure of this formula, one from our own calculations in space group Pmn2_1."], "on_the_method": {"known_error": "This sort of defect wasn't checked systematically, but donors' levels deeper than 0.1 eV were 0.4 eV from measured ones on average, and anion vacancies' 0.2 eV."}}, "run_times": {"this_property": ["Our DFT code, r²SCAN DFPT permittivity and Born charges with their ground state (8 atoms, 245 k-points, further k-points of its own for the field's response): 1.8 min on 16 vCPUs (AMD EPYC).", "Our DFT code, RPA@r²SCAN dielectric matrix at one q-point with its ground state (8 atoms, 4 k-points, 653 empty bands, 150 eV screening cutoff): 22 s on 16 vCPUs (AMD EPYC).", "Our DFT code, DD-RSH-CAM single point (8 atoms, 100 k-points): 92 s on 16 vCPUs (AMD EPYC).", "Our DFT code, DD-RSH-CAM's screened stand-in single point with band energies (8 atoms, 100 k-points, bands at 3 k-points): 2.0 min on 16 vCPUs (AMD EPYC).", "Our DFT code, r²SCAN single point (8 atoms, 60 k-points): 7 s on 4 vCPUs (Intel Xeon 6975P-C).", "Our DFT code, HSE06 single point with band energies (8 atoms, 100 k-points, bands at 3 k-points): 86 s on 16 vCPUs (AMD EPYC).", "Our DFT code, r²SCAN single point with band energies (8 atoms, 128 k-points, bands at 4 k-points): 14 s on 4 vCPUs (AMD EPYC).", "Our DFT code, r²SCAN DFPT permittivity and Born charges with their ground state (8 atoms, 60 k-points): 2.8 min on 16 vCPUs (AMD EPYC).", "Our DFT code, r²SCAN DFPT Γ-point phonons with their ground state (8 atoms, 60 k-points): 11 min on 16 vCPUs (AMD EPYC).", "pydefect, finite-size charge corrections, 13 runs: 2 to 3 s each on 4 vCPUs (AMD EPYC), summing to 34 s.", "Its runs, timed or not, include those on the perfect crystal, and the semilocal search for the defect's structures."]}}